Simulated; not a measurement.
{"formula": "Sc6C2OS3", "space_group": "C2/m", "property": "electric field gradients and quadrupole couplings", "method": {"name": "r²SCAN", "program": "our DFT code", "known_error": "In our tests on 74 crystals, 83 quadrupole couplings of various elements lay typically 10% from the measured ones, and within 25% four times in five, though small ones can be far off."}, "notes": ["The gradients are for atoms at rest. Vzz is the tensor's principal value of largest size. A coupling is the size of eQVzz/h, for the isotope's tabulated quadrupole moment Q (Stone, IAEA, INDC(NDS)-0833, 2021). A site's number counts its element's sites in the structure's order."], "caution": "Some of these results are doubtful; see the notes after them.", "structure": {"cell": {"a": 5.937, "b": 10.27, "c": 6.163, "beta": 108.7}, "sites": [["Sc", "4i", 0.2712, 0, 0.7908], ["Sc", "8j", 0.2399, 0.1701, 0.2094], ["C", "4g", 0, 0.3331, 0], ["O", "2a", 0, 0, 0], ["S", "2d", 0, 0.5, 0.5], ["S", "4h", 0, 0.1653, 0.5]], "relaxed_in": "r²SCAN", "starting_structure": "a calculated one from the Alexandria database"}, "values": {"sites": {"Sc1": {"Vzz_1e21_V_per_m2": 3.77, "asymmetry": 0.21, "Vzz_axis": "along its bonds to O and S", "isotope": "45Sc", "quadrupole_coupling_size_MHz": 20.1, "highest_NQR_line_MHz": 4.28}, "Sc2": {"Vzz_1e21_V_per_m2": 3.75, "asymmetry": 0.22, "Vzz_axis": "towards a neighbouring O", "isotope": "45Sc", "quadrupole_coupling_size_MHz": 20.0, "highest_NQR_line_MHz": 4.25}, "C": {"Vzz_1e21_V_per_m2": 0.09, "asymmetry": 0.11}, "O": {"Vzz_1e21_V_per_m2": -0.3, "asymmetry": 0.2, "isotope": "17O", "quadrupole_coupling_size_MHz": 0.187, "highest_NQR_line_MHz": 0.056}, "S1": {"Vzz_1e21_V_per_m2": 2.23, "asymmetry": 0.1, "isotope": "33S", "quadrupole_coupling_size_MHz": 3.74, "highest_NQR_line_MHz": 1.87}, "S2": {"Vzz_1e21_V_per_m2": 2.0, "asymmetry": 0.02, "isotope": "33S", "quadrupole_coupling_size_MHz": 3.36, "highest_NQR_line_MHz": 1.68}}}, "ground_state": {"method": "r²SCAN", "program": "our DFT code", "energy_above_hull_meV_per_atom": 27, "magnetic_order": "none"}, "repeats": [{"of": "a calculation of field gradients", "report": ["Electric field gradients at Sc, by VASP in r²SCAN, for the crystal at rest. Vzz is the tensor's principal value of largest size, in 10²¹ V/m², and η its asymmetry. C_Q is the size of eQVzz/h, for ⁴⁵Sc, which has spin 7/2 and Q = −220 mb. Every atom is held where it was in our DFT code's calculation of the field gradients.", "Sc1: Vzz = +3.96 along its bonds to O and S and η = 0.21, so ⁴⁵Sc has C_Q = 21.1 MHz and its highest NQR line at 4.50 MHz.", "Sc2: Vzz = +3.94 towards a neighbouring O and η = 0.22, so ⁴⁵Sc has C_Q = 21.0 MHz and its highest NQR line at 4.47 MHz.", "Of these sites Sc1 counts, since its gradient is the largest.", "Vzz at other sites: C +0.11, O −0.29, S1 +2.10, S2 +1.86.", "In our tests in r²SCAN, gradients of over 10²¹ V/m² differed between the two codes by 2.5% in the median, and by 14% or more at one site in ten.", "The number of sites follows from the structure, which the repeat holds, so it isn't checked."]}], "notes_on_the_results": {"notes": ["At C, O, S1 and S2, a coarser mesh of k-points may change the gradient by up to a quarter, or by 0.04 × 10²¹ V/m² where it is small."]}, "run_times": {"this_property": ["Our DFT code, r²SCAN single point with electric field gradients, 2 runs (12 atoms): 10 s (1,210 k-points) and 10 s (567 k-points) on 16 vCPUs (AMD EPYC)."]}}